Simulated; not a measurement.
{"series": "Mg in place of Ru at the grain boundaries of RuAl (CsCl type)", "what_changes": "the boundary", "about": "These values are gathered from the members' own records, and the series may have further members that aren't given here. A pair of members is compared in the methods that have both. The methods disagree on it if two put it in opposite orders, each by more than any stated margin, and it's otherwise too close to tell if one is within that margin. Signs are counted likewise. A percentage is null where the mean size is within the margin. Agreement between methods doesn't show that they're right.", "quantities": [{"quantity": "segregation energy, in eV: the guest's lowest form at the boundary less its lowest in the bulk, so negative where it's bound", "methods_and_checks": ["r²SCAN relaxations, from a learned potential's search, with the other methods as single points on those structures, scaled to their own lattices. They're at 0 K, with one guest in a small periodic cell. A guest is kept to its named sort of site, in the bulk too, though it may prefer another. In our tests on 6 cases in conducting compounds, twice the area moved the lowest segregation energy by 0.03 eV on average (3% of the mean size, and at most 0.05 eV), and the change in the work of separation by 0.02 eV on average (2% of the mean size, and at most 0.03 eV). Harder searches on other potentials found a form over 0.05 eV lower, in the bulk or at the boundary, in 1 of 20 random cases, and on the faces in 1 of 20. The wider cells were of NiAl, RuAl and TiN, the searches were in those, ZrN and TaN, and neither had a silicide or an antisite. Too few measurements could be compared to pass or fail our segregation energies in conducting compounds. Against the only one, a loosely measured free energy in NiAl, r²SCAN bound the guest too strongly, by 438% of the measured size."], "members": [{"member": "Σ3 (112)[1-10] symmetric tilt boundary", "note": "In r²SCAN, at the boundary, the cell without the guest is magnetic, which may be an artefact.", "r²SCAN": -0.42, "PBEsol": -0.48, "RPBE": -0.43}, {"member": "Σ5 (310)[001] symmetric tilt boundary", "r²SCAN": -1.07, "PBEsol": -1.16, "RPBE": -1.07}, {"member": "Σ3 (111)[1-10] symmetric tilt boundary", "r²SCAN": -0.09, "PBEsol": -0.18, "RPBE": -0.12}], "agreement": {"margin": 0.05, "all methods": {"on_each_member's_sign": {"agree": 3, "disagree": 0}, "on_each_pair's_order": {"agree": 3, "disagree": 0}}, "PBEsol against r²SCAN": {"on_each_member's_sign": {"agree": 3, "disagree": 0}, "on_each_pair's_order": {"agree": 3, "disagree": 0}, "mean_difference": -0.08, "mean_absolute_difference_as_percent_of_the_mean_size": 15.2, "mean_absolute_difference_in_changes_between_members_as_percent_of_their_mean_size": 3.1}, "RPBE against r²SCAN": {"on_each_member's_sign": {"agree": 3, "disagree": 0}, "on_each_pair's_order": {"agree": 3, "disagree": 0}, "mean_difference": -0.0133, "mean_absolute_difference_as_percent_of_the_mean_size": 2.5, "mean_absolute_difference_in_changes_between_members_as_percent_of_their_mean_size": 3.1}}}, {"quantity": "change in the ideal work of separation, in eV for each guest, when the boundary is parted into two free faces, with the guest in its lowest form on or just under either face", "methods_and_checks": ["r²SCAN relaxations, from a learned potential's search, with the other methods as single points on those structures, scaled to their own lattices. They're at 0 K, with one guest in a small periodic cell. A guest is kept to its named sort of site, in the bulk too, though it may prefer another. In our tests on 6 cases in conducting compounds, twice the area moved the lowest segregation energy by 0.03 eV on average (3% of the mean size, and at most 0.05 eV), and the change in the work of separation by 0.02 eV on average (2% of the mean size, and at most 0.03 eV). Harder searches on other potentials found a form over 0.05 eV lower, in the bulk or at the boundary, in 1 of 20 random cases, and on the faces in 1 of 20. The wider cells were of NiAl, RuAl and TiN, the searches were in those, ZrN and TaN, and neither had a silicide or an antisite. Too few measurements could be compared to pass or fail our changes to cohesion in conducting compounds. r²SCAN had the right sign for 0 of 2 guests that mechanical tests find to strengthen NiAl's boundaries, or for 2 of 2 with the guest left where the cut finds it. No other compound was checked."], "members": [{"member": "Σ3 (112)[1-10] symmetric tilt boundary", "note": "In r²SCAN, at the boundary, the cell without the guest is magnetic, which may be an artefact. In r²SCAN, on the faces, the cell without the guest is magnetic, which may be an artefact.", "r²SCAN": -1.87, "PBEsol": -2.18, "RPBE": -1.71}, {"member": "Σ5 (310)[001] symmetric tilt boundary", "note": "In r²SCAN, PBEsol and RPBE, on the faces, the cell without the guest is magnetic, and the guest can change its moments.", "r²SCAN": -1.34, "PBEsol": -1.36, "RPBE": -1.12}, {"member": "Σ3 (111)[1-10] symmetric tilt boundary", "note": "In r²SCAN, PBEsol and RPBE, on the faces, the cell without the guest is magnetic, and the guest can change its moments. So its faces are metastable, and the value of a guest that disturbs them is unsure by up to about 0.8 eV. ", "r²SCAN": -2.41, "PBEsol": -2.87, "RPBE": -2.35}], "agreement": {"margin": 0.05, "all methods": {"on_each_member's_sign": {"agree": 3, "disagree": 0}, "on_each_pair's_order": {"agree": 3, "disagree": 0}}, "PBEsol against r²SCAN": {"on_each_member's_sign": {"agree": 3, "disagree": 0}, "on_each_pair's_order": {"agree": 3, "disagree": 0}, "mean_difference": -0.263, "mean_absolute_difference_as_percent_of_the_mean_size": 14.1, "mean_absolute_difference_in_changes_between_members_as_percent_of_their_mean_size": 41.1}, "RPBE against r²SCAN": {"on_each_member's_sign": {"agree": 3, "disagree": 0}, "on_each_pair's_order": {"agree": 3, "disagree": 0}, "mean_difference": 0.147, "mean_absolute_difference_as_percent_of_the_mean_size": 7.8, "mean_absolute_difference_in_changes_between_members_as_percent_of_their_mean_size": 15.0}}}]}